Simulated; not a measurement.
{"material": "amorphous SiO₂/largely crystalline HfO₂ with an oxide layer of 75% Ce and 25% Ga", "family": "dipole layers between amorphous silica and largely crystalline hafnia", "design": {"dopant": "Ce", "codopant": "Ga", "share": 25}, "added_cations_1e14_per_cm2": {"Ce": 5.44, "Ga": 1.81}, "method": "Learned potentials made this structure. NEP89 quenched the two films, and PET-MAD relaxed them, and then, with every mass set to 25 u, melted the middle of the stack at 5000 K, held it at 3200 K for 4.5 ps, cooled it to 1400 K in 9 ps and then to 100 K, and relaxed it. r²SCAN at 500 eV (PAW, Γ point, dipole correction) then relaxed it for up to 12 steps, towards 0.12 eV/Å. Atoms tagged 0 stayed where the potentials put them, and those tagged 2 moved as one body. The undoped stacks' and crystalline oxides' values were calculated beforehand in the DFT code, with the same PAW files. A threshold shift is the vacuum step of a blank, which is the same stack with a layer of HfO₂, less this stack's.", "check_against_measurements": "This method missed its check: for six elements, differences between mean shifts were 0.32 V off, where 0.25 was allowed and predicting no change gives 0.44. That supports a large change's direction, and not its size. The other quantities are unchecked. No measured shift was compared for Ce. No measured shift was compared for Ga.", "limits": "There is no silicon channel, gate metal or fixed charge, and the layer was put at the interface by hand. The potentials have no explicit long-range electrostatics. PET-MAD's energies favour large dipoles more than r²SCAN's do, so it probably exaggerates differences between layers. The slab's free faces can set its gap. The melt's height is fixed by an assumed volume for each oxide, which the added thickness mostly repeats.", "note": "This is one small glass. Its step scatters from glass to glass by 0.6 to 1.2 V, depending on the layer, so only the mean of many is a prediction. A state's shares are as the DFT code divides it among the atoms, and another division would give other shares.", "zero_of_the_shifts": "The blank only adds HfO₂ to HfO₂, which should shift nothing, yet its vacuum step lies 0.26 ± 0.05 V from that of the stack with no layer, for an unknown cause. So the zero of these shifts is unsure by about that much, and those from the blank were mostly more negative than the measured ones.", "threshold_shift_of_all_cells_V": {"mean": -0.463, "standard_error": 0.065, "cells": 123, "mean_from_the_stack_with_no_layer": -0.201}, "r2SCAN": {"vacuum_step_hafnia_less_silica_eV": -0.332, "slab_gap_eV": 0.917, "highest_filled_state_shares": {"Si": 0.0, "O": 0.95, "Hf": 0.04, "Ce": 0.0, "Ga": 0.0}, "lowest_empty_state_shares": {"Si": 0.0, "O": 0.03, "Hf": 0.0, "Ce": 0.96, "Ga": 0.0}, "threshold_shift_V": -0.935, "largest_force_left_eV_per_angstrom": 0.482, "dopants": {"Ce": {"effective_coordination_number": 4.51, "oxygen_bond_angstrom": 2.207, "share_of_its_oxygens_on_Si": 0.39, "share_of_its_oxygens_on_Hf": 0.43}, "Ga": {"effective_coordination_number": 5.06, "oxygen_bond_angstrom": 1.959, "share_of_its_oxygens_on_Si": 0.2, "share_of_its_oxygens_on_Hf": 0.7}}, "Si_O_Si_bridges": 43, "oxygens_on_one_Si": 10, "O_O_bonds": 0}, "structure_from_the_learned_potentials": {"cell_angstrom": [10.5, 10.5, 29.0], "elements": "Si O Si O O O O O O Si O O Si O O O Si O O O Si O O O Si O O O O O Si O Si Si Si Si Si Si O O O O O Si Si O O O Si O O Si O Si Si O O Si O Si O O O O Si O O O O O Si O O O O Hf O O O O Hf O O Hf O Hf Hf O O O O O Hf O Hf O Hf O Hf Hf Hf O Hf O Hf O Hf O Hf O O Hf O O Hf O Hf O O O O O O Hf Hf Hf Hf O O O O Hf O O O O O O O O O Hf O O O O Ce Ce O Ce O O Ce O O O O O Ce O O Ga Ga Ce O O O", "tags": "11010110011110111000000011111010111100011100100100101001100110111001000112222112122212121111211211121212221122211211221112111221122222221111221211111111111111111111111", "positions_angstrom": [[9.046, 5.662, 11.054], [10.032, 10.287, 11.208], [9.562, 9.841, 6.479], [0.658, 8.603, 12.813], [8.583, 8.67, 5.871], [10.086, 2.324, 12.057], [1.258, 2.85, 9.778], [3.155, 3.699, 8.034], [9.185, 4.072, 5.775], [1.369, 4.585, 13.618], [3.386, 0.409, 10.009], [2.161, 0.047, 12.251], [7.44, 7.761, 9.693], [2.905, 9.26, 7.767], [4.064, 8.378, 9.749], [6.51, 3.155, 10.363], [2.936, 9.457, 9.382], [1.441, 1.63, 7.47], [7.373, 2.01, 5.954], [2.531, 6.176, 7.484], [7.741, 3.559, 6.406], [5.068, 5.57, 7.764], [2.299, 7.861, 5.544], [6.284, 1.317, 8.226], [3.609, 0.609, 11.65], [9.864, 4.43, 10.464], [7.794, 9.191, 10.337], [5.342, 4.484, 12.376], [0.9, 6.044, 16.339], [8.574, 0.166, 7.496], [6.222, 10.192, 12.928], [7.752, 3.458, 8.061], [4.455, 7.035, 10.502], [7.217, 2.334, 9.16], [6.719, 3.785, 11.85], [8.468, 0.059, 10.897], [7.122, 0.737, 6.969], [2.515, 6.272, 5.867], [0.587, 4.054, 7.49], [6.023, 1.364, 17.955], [7.159, 2.859, 13.082], [3.692, 5.743, 9.854], [2.121, 0.061, 5.566], [1.067, 1.28, 5.901], [0.156, 7.172, 13.361], [4.037, 5.784, 5.39], [10.129, 0.573, 5.567], [1.562, 9.049, 10.186], [3.575, 5.255, 8.319], [0.416, 9.106, 6.991], [7.687, 5.134, 11.808], [7.108, 8.424, 6.57], [6.122, 7.06, 10.396], [5.492, 5.781, 6.204], [1.964, 9.177, 6.441], [7.622, 0.304, 12.276], [4.195, 7.05, 12.087], [1.657, 3.068, 8.206], [7.347, 8.009, 8.13], [0.408, 3.331, 11.103], [8.624, 6.688, 9.894], [6.373, 9.893, 6.411], [1.467, 6.249, 13.661], [1.453, 4.111, 12.079], [0.964, 9.63, 11.598], [0.985, 2.749, 5.192], [1.237, 5.369, 5.319], [8.286, 1.35, 9.919], [6.233, 7.219, 5.938], [6.572, 4.59, 5.878], [0.334, 4.105, 5.889], [6.494, 8.658, 13.382], [9.978, 3.886, 17.156], [2.506, 8.198, 21.988], [0.743, 3.264, 23.803], [4.255, 7.084, 22.274], [6.0, 5.677, 21.788], [4.294, 1.582, 19.998], [4.293, 4.275, 19.776], [7.759, 0.457, 23.739], [6.036, 0.283, 19.689], [4.251, 3.268, 23.801], [0.749, 0.455, 23.745], [4.248, 1.833, 22.276], [8.013, 5.035, 16.26], [0.755, 7.081, 22.281], [9.641, 5.801, 19.644], [7.746, 3.267, 23.798], [9.361, 7.02, 18.072], [6.012, 9.276, 18.182], [4.277, 2.476, 16.058], [0.539, 1.479, 14.974], [9.497, 4.417, 23.376], [7.617, 1.531, 20.165], [6.132, 5.234, 19.661], [2.493, 0.42, 21.791], [9.364, 0.291, 19.604], [2.678, 6.771, 18.23], [8.005, 3.24, 17.562], [2.496, 4.416, 23.376], [2.245, 0.198, 19.695], [5.998, 2.948, 21.981], [9.542, 8.823, 16.061], [4.247, 5.708, 23.742], [0.744, 1.83, 22.274], [4.261, 8.516, 23.802], [7.726, 8.12, 18.554], [0.832, 6.774, 20.239], [6.0, 4.418, 23.37], [7.754, 8.517, 23.8], [6.005, 8.2, 21.979], [4.361, 7.921, 18.368], [0.777, 1.73, 20.143], [9.498, 5.677, 21.795], [2.495, 5.447, 19.678], [5.596, 5.553, 14.95], [9.508, 9.669, 23.372], [9.508, 8.198, 21.987], [6.144, 6.62, 18.143], [5.841, 0.631, 14.203], [8.8, 9.747, 17.755], [0.759, 8.513, 23.808], [4.414, 6.809, 20.112], [4.334, 2.795, 18.24], [0.766, 2.845, 18.353], [7.75, 1.833, 22.27], [6.007, 9.666, 23.371], [8.061, 4.406, 19.346], [0.959, 9.336, 16.089], [6.002, 0.424, 21.788], [7.746, 5.709, 23.748], [7.754, 7.084, 22.275], [4.251, 0.457, 23.744], [2.496, 2.945, 21.991], [9.503, 0.423, 21.784], [2.491, 5.672, 21.792], [0.592, 9.726, 19.504], [2.598, 4.021, 17.912], [3.829, 9.523, 19.434], [7.752, 6.795, 20.181], [0.749, 5.706, 23.753], [2.506, 9.666, 23.376], [4.049, 10.118, 16.219], [9.497, 2.951, 21.982], [2.697, 4.168, 14.45], [7.703, 2.11, 15.881], [5.968, 6.603, 13.115], [4.855, 2.995, 14.162], [0.677, 4.376, 19.623], [2.848, 5.895, 16.14], [8.648, 10.228, 15.023], [9.702, 7.229, 14.675], [6.604, 0.046, 16.215], [9.826, 6.498, 12.162], [10.388, 4.25, 14.293], [4.945, 10.192, 11.918], [7.756, 9.52, 20.032], [9.441, 1.83, 18.277], [2.343, 0.385, 15.727], [3.876, 1.974, 12.459], [2.278, 1.375, 17.966], [6.647, 6.303, 16.308], [9.828, 5.252, 15.838], [9.232, 1.902, 14.11], [4.304, 7.359, 16.387], [5.997, 3.943, 17.949], [7.468, 7.996, 16.318]]}, "structure_after_r2SCAN": {"cell_angstrom": [10.5, 10.5, 29.0], "elements": "Si O Si O O O O O O Si O O Si O O O Si O O O Si O O O Si O O O O O Si O Si Si Si Si Si Si O O O O O Si Si O O O Si O O Si O Si Si O O Si O Si O O O O Si O O O O O Si O O O O Hf O O O O Hf O O Hf O Hf Hf O O O O O Hf O Hf O Hf O Hf Hf Hf O Hf O Hf O Hf O Hf O O Hf O O Hf O Hf O O O O O O Hf Hf Hf Hf O O O O Hf O O O O O O O O O Hf O O O O Ce Ce O Ce O O Ce O O O O O Ce O O Ga Ga Ce O O O", "tags": "11010110011110111000000011111010111100011100100100101001100110111001000112222112122212121111211211121212221122211211221112111221122222221111221211111111111111111111111", "positions_angstrom": [[9.182, 5.714, 10.998], [10.034, 10.36, 11.206], [9.562, 9.841, 6.479], [0.789, 8.685, 12.73], [8.583, 8.67, 5.871], [10.193, 2.399, 12.114], [1.306, 2.828, 9.783], [3.155, 3.699, 8.034], [9.185, 4.072, 5.775], [1.54, 4.681, 13.593], [3.438, 0.464, 9.922], [2.132, 0.252, 12.145], [7.503, 7.754, 9.676], [2.905, 9.26, 7.767], [4.098, 8.401, 9.739], [6.573, 3.152, 10.326], [2.981, 9.494, 9.361], [1.441, 1.63, 7.47], [7.373, 2.01, 5.954], [2.531, 6.176, 7.484], [7.741, 3.559, 6.406], [5.068, 5.57, 7.764], [2.299, 7.861, 5.544], [6.284, 1.317, 8.226], [3.62, 0.711, 11.556], [9.999, 4.468, 10.445], [7.885, 9.168, 10.315], [5.437, 4.58, 12.184], [1.357, 6.144, 16.121], [8.574, 0.166, 7.496], [6.175, 10.244, 12.823], [7.752, 3.458, 8.061], [4.496, 7.055, 10.483], [7.251, 2.319, 9.136], [6.83, 3.859, 11.755], [8.474, 0.084, 10.855], [7.122, 0.737, 6.969], [2.515, 6.272, 5.867], [0.587, 4.054, 7.49], [6.324, 1.547, 17.78], [7.25, 2.968, 13.014], [3.705, 5.774, 9.847], [2.121, 0.061, 5.566], [1.067, 1.28, 5.901], [0.368, 7.228, 13.252], [4.037, 5.784, 5.39], [10.129, 0.573, 5.567], [1.589, 9.134, 10.146], [3.575, 5.255, 8.319], [0.416, 9.106, 6.991], [7.818, 5.181, 11.726], [7.108, 8.424, 6.57], [6.172, 7.068, 10.37], [5.492, 5.781, 6.204], [1.964, 9.177, 6.441], [7.495, 0.376, 12.106], [4.284, 7.095, 12.075], [1.657, 3.068, 8.206], [7.347, 8.009, 8.13], [0.515, 3.365, 11.117], [8.713, 6.696, 9.821], [6.373, 9.893, 6.411], [1.698, 6.33, 13.466], [1.576, 4.132, 12.07], [0.99, 9.747, 11.534], [0.985, 2.749, 5.192], [1.237, 5.369, 5.319], [8.358, 1.356, 9.843], [6.233, 7.219, 5.938], [6.572, 4.59, 5.878], [0.334, 4.105, 5.889], [6.496, 8.761, 13.39], [10.189, 4.354, 17.286], [2.933, 8.415, 21.746], [1.17, 3.482, 23.561], [4.682, 7.302, 22.032], [6.428, 5.895, 21.547], [4.7, 1.8, 19.825], [4.617, 4.49, 19.583], [8.186, 0.675, 23.498], [6.502, 0.458, 19.512], [4.678, 3.486, 23.559], [1.176, 0.673, 23.504], [4.676, 2.051, 22.034], [8.181, 5.262, 16.115], [1.182, 7.299, 22.039], [10.048, 5.835, 19.384], [8.174, 3.485, 23.557], [9.728, 6.96, 17.727], [6.509, 9.461, 18.017], [4.587, 2.416, 15.908], [0.98, 1.946, 15.532], [9.924, 4.634, 23.134], [8.043, 1.748, 19.893], [6.464, 5.452, 19.489], [2.92, 0.638, 21.549], [9.852, 0.48, 19.356], [3.158, 7.031, 17.895], [8.286, 3.472, 17.49], [2.924, 4.634, 23.134], [2.724, 0.392, 19.514], [6.426, 3.166, 21.739], [9.806, 9.168, 15.692], [4.674, 5.926, 23.5], [1.172, 2.048, 22.032], [4.688, 8.734, 23.561], [8.247, 8.274, 18.303], [1.214, 6.94, 19.947], [6.427, 4.636, 23.128], [8.182, 8.734, 23.559], [6.432, 8.418, 21.737], [4.811, 8.174, 18.125], [1.178, 1.908, 19.864], [9.925, 5.894, 21.553], [2.873, 5.72, 19.431], [5.832, 5.42, 14.7], [9.935, 9.887, 23.13], [9.935, 8.416, 21.745], [6.583, 6.874, 18.044], [5.801, 0.758, 14.051], [9.423, 9.837, 17.534], [1.187, 8.731, 23.566], [4.774, 7.043, 19.873], [4.666, 2.977, 18.099], [1.133, 3.021, 18.066], [8.177, 2.05, 22.028], [6.435, 9.884, 23.129], [8.329, 4.556, 19.281], [1.292, 9.554, 15.678], [6.429, 0.642, 21.547], [8.173, 5.927, 23.506], [8.182, 7.302, 22.033], [4.678, 0.675, 23.502], [2.923, 3.162, 21.749], [9.93, 0.641, 21.542], [2.918, 5.89, 21.551], [1.093, 9.911, 19.262], [3.006, 4.264, 17.608], [4.339, 9.735, 19.292], [8.268, 7.019, 19.949], [1.176, 5.923, 23.511], [2.933, 9.884, 23.134], [4.442, 10.0, 16.385], [9.924, 3.169, 21.74], [2.908, 4.231, 14.354], [8.007, 2.366, 15.753], [6.094, 6.643, 13.032], [5.049, 3.13, 13.997], [1.169, 4.498, 19.425], [3.26, 5.965, 15.948], [9.084, 10.596, 14.623], [9.996, 7.329, 14.626], [6.429, 0.159, 16.083], [9.942, 6.57, 12.108], [10.593, 4.429, 14.358], [4.844, 10.169, 11.893], [8.249, 9.731, 19.769], [9.832, 2.024, 18.01], [2.591, 0.654, 15.695], [3.979, 2.069, 12.318], [2.77, 1.599, 17.81], [6.806, 6.55, 16.137], [10.02, 5.717, 15.951], [9.481, 2.227, 14.25], [5.07, 7.345, 16.119], [6.303, 4.148, 17.766], [7.844, 8.238, 16.099]]}, "run_times": ["melt and quench of 2 cells with the learned potential PET-MAD, 64 runs (167 atoms): 2,063 to 5,001 s each on 4 vCPUs (AMD EPYC, Intel Xeon).", "r²SCAN relaxation, 128 runs (167 atoms): 434 to 13,799 s each on 16 vCPUs (AMD EPYC, Intel Xeon).", "HSE06 single point, 4 runs (167 atoms): 563 to 1,136 s each on 16 vCPUs (AMD EPYC, Intel Xeon)."]}